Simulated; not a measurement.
{"formula": "LaYSbO2", "space_group": "I4mm", "property": "Mössbauer parameters", "of": {"nucleus": "121Sb"}, "method": {"name": "r²SCAN", "program": "dft", "known_error": "In our tests its isomer shifts missed 16 measured ones by 0.5 mm/s on average, and its quadrupole couplings missed 83 measured ones of various elements, three of them Sb's, by 10% in the median."}, "notes": ["The parameters are for atoms at rest. Velocities are for the γ ray of 37.13 keV. The coupling is eQVzz, for the ground level's tabulated quadrupole moment Q of −543 mb (Stone, IAEA, INDC(NDS)-0833, 2021).", "The isomer shift is against InSb, from the density at the nucleus by a straight line that is fitted to the measured shifts of 16 sites. In our tests that line put InSb itself at +0.47 mm/s, and not at zero. How well it ranks similar crystals hasn't been tested.", "Spin–orbit coupling is left out, which can move the gradients at and beside Sb. In our tests it moved some heavy elements' by next to nothing, and Bi's in Bi₂Se₃ by over half."], "values": {"sites": {"Sb": {"isomer_shift_mm_per_s": -0.48, "quadrupole_coupling_mm_per_s": 15.89, "Vzz_1e21_V_per_m2": -36.2, "asymmetry": 0, "Vzz_axis": "along c"}}}, "structure": {"cell": {"a": 3.942, "c": 13.707}, "sites": [["La", "2a", 0, 0, 0], ["Y", "2a", 0, 0, 0.3288], ["Sb", "2a", 0, 0, 0.6688], ["O", "4b", 0, 0.5, 0.4066]], "relaxed_in": "r²SCAN", "starting_structure": "a calculated one from the Open Quantum Materials Database"}, "ground_state": {"method": "r²SCAN", "program": "dft", "energy_above_hull_meV_per_atom": 44, "magnetic_order": "none"}, "notes_on_the_results": {"notes": ["By Löwdin's projections, Sb's valence shell holds 1.70 s and 3.82 p electrons, of which the p orbital along the axis of Vzz holds 1.48 electrons, and the two across it 1.17 each on average. These counts move charge from anions to cations, so they compare only between sites with like neighbours, and to about 0.03 electron. In our tests such counts followed large changes of a gradient, but not always those of about 10%. In a few test crystals an s electron was worth about −19 mm/s of shift, and a p electron +1."]}, "run_times": {"this_property": ["r²SCAN single point with electric field gradients, 2 runs (5 atoms): 28 s (1,728 k-points) and 52 s (3,888 k-points) on 4 vCPUs (AMD EPYC).", "r²SCAN single point (5 atoms, 800 k-points): 14 s on 4 vCPUs (AMD EPYC).", "Together these used 6.3 vCPU-minutes."]}}